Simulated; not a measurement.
{"what": "The least recoil energy that knocks MoH₂ off a surface, as in sputtering and in the ion step of plasma atomic layer etching", "surface": "bare Mo(110), then modified (added H: 24 in the cell, or 28.6 per nm²)", "kick": "It's given to the group MoH₂, led by its Mo, along the outward normal.", "series": "Other records change the material, its ending, the modifier, its coverage, the kicked atoms or the angle.", "method": "Born–Oppenheimer molecular dynamics in plane-wave PAW DFT, with r²SCAN in VASP, a cutoff of 400 eV and no dipole correction. It has a shifted 2×2 mesh, Gaussian smearing of 0.2 eV, whose free energy it follows, and the PAW files H and Mo.", "search": "The kicked atoms are given one common velocity, and the rest start still, at 0 K. Velocity Verlet moves them on VASP's forces, with no thermostat and a time step that keeps each move under about 0.1 Å. As bonds stretch, the electrons are solved again from spin-polarised starts, and a lower state is taken. A trial near the threshold then goes back to about where that state became the lower. The energy that it still gains is added to the outward motion of the kicked atoms and their ligands. A trial ends once the leading atom has turned back, or has come clear, with whatever it carries, by 2.5 Å more than the covalent radii's sum and at least 4 Å, or by 0.8 Å less once it's over the whole slab and pulled by under 0.2 eV/Å. One that does neither in 1.6 ps or 700 steps, or that nears the slab's next image, counts as not leaving. One that is clear counts as leaving if it has energy to spare. That is its kinetic energy along the normal, less the binding that remains and the numerical drift of the total energy, of which a hot molecule, or one with atoms that weren't kicked, is charged only its rise's share. The binding comes from the slab and the fragment calculated apart, each neutral and as it stands. Kicks are tried until one that takes it off and one that doesn't lie within 6%. That assumes that a stronger kick never does less, which can fail where the atom runs into others or can take them with it. Where that seemed likely, a weaker kick was tried too.", "limits": "This is one site and one direction, and counts only the first flight. What leaves is taken to be neutral, and the electrons stay in their lowest state that was found. Their total spin is free to change, which a real flight may be too quick for, and would then cost more. There are no vibrations, which would spread the threshold, and no spin–orbit coupling, which would lower it for a heavy open-shell atom. It isn't the ion energy at which sputtering begins, since an ion passes on only part of its energy, and that has to be turned outwards.", "check_against_measurements": "Three thresholds in r²SCAN were checked against electron-beam damage. A threshold's largest part is the energy to free an atom, which was checked by 24 elements' cohesive energies, without zero-point or spin–orbit terms. In r²SCAN those are a mean of 0.36 eV (6%) off, and the differences between elements 0.51 eV (25%), of which 94% have the right sign. The three thresholds meet the marks that were set beforehand, but those differences miss theirs, of 20%, so a comparison between elemental solids is rough. Mo's own cohesive energy is 5.70 eV, 16.5% under the measured one (Kittel, 2005). Its bonds to other elements weren't checked.", "slab": "Mo₆₀H₂₄, over 84 Å². The slab was cut from the bulk crystal, with 5 atomic layers. The lowest 2 are held at the bulk's places. The modified layer is the lowest, in r²SCAN+rVV10 in our DFT code, of those that learned potentials proposed after 26,161 trial structures. A plasma leaves a layer that is less ordered, and often thicker. Its lattice is r²SCAN+rVV10's, from our DFT code. Its free atoms were relaxed in r²SCAN in VASP, to a largest force of 0.04 eV/Å.", "threshold_in_r²SCAN": {"eV": 6.47, "between_eV": [6.293, 6.639], "found": "as the middle of those two kicks, to within 2.7%", "the_Mo_leaves_just_above_it_as": "MoH₄"}, "the_kicked_atoms": {"about": "In r²SCAN, before the kick. Bonds are judged by distance, up to 1.25 times the covalent radii's sum, but none is counted between a compound's cations, and only one for an H on a non-metal. Bader's charges scatter by about 0.1 e between like atoms.", "kicked_mass_Da": 98.0, "depth_of_the_Mo_under_the_highest_atom_Å": 1.59, "bonds_to_the_rest_Å": {"Mo–Mo": [2.73, 2.77, 3.13, 3.23, 3.27, 3.79], "Mo–H": [1.8, 1.82, 1.89, 1.94, 1.99]}, "bonds_within_the_group_Å": {"Mo–H": [1.66, 1.69]}, "Bader_charges_e": {"the_kicked_Mo": 0.96, "the_whole_group": 0.68, "mean_of_the_atoms_that_hold_it": {"H": -0.32, "Mo": 0.51}}}, "frozen_removal_energy": {"about": "The energy to take the kicked atoms far away with every atom frozen, theirs and the slab's, as single points on the r²SCAN structure. The slab and the free atoms are each neutral, and each the lowest that a few starting spins led to. The other methods start from r²SCAN's electronic states, and only rVV10 has long-range dispersion. Nothing relaxes, so it's more than a desorption energy.", "eV": {"r²SCAN": 7.22, "r²SCAN+rVV10": 7.58, "PBEsol": 8.44, "RPBE": 6.62}, "the_methods": "agree that it costs energy", "spread_eV": 1.82, "spread_%_of_r²SCAN's": 25.2, "moments_in_r²SCAN_μB": {"free MoH₂": 4, "the slab that is left": 0.0}}, "trials_in_r²SCAN": [{"kick_eV": 5.349, "outcome": "the Mo turned back", "after_fs": 194, "steps_calculated": 110, "highest_rise_of_the_group's_centre_Å": 2.31, "gained_by_changes_of_spin_state_eV": 0.01, "drift_of_the_total_energy_%_of_the_kick": 0.9}, {"kick_eV": 6.293, "outcome": "MoH₃ comes clear, but would fall back", "after_fs": 448, "steps_calculated": 261, "highest_rise_of_the_group's_centre_Å": 4.07, "binding_that_remains_eV": 0.07, "spare_eV": -0.12, "gained_by_changes_of_spin_state_eV": 0.04, "drift_of_the_total_energy_%_of_the_kick": 6.8}, {"kick_eV": 6.639, "outcome": "MoH₄ leaves", "after_fs": 242, "steps_calculated": 132, "highest_rise_of_the_group's_centre_Å": 3.98, "kinetic_energy_along_the_normal_eV": 0.48, "spare_eV": 0.43, "gained_by_changes_of_spin_state_eV": 0.02, "drift_of_the_total_energy_%_of_the_kick": 1.0}, {"kick_eV": 6.929, "outcome": "MoH₄ leaves", "after_fs": 213, "steps_calculated": 112, "highest_rise_of_the_group's_centre_Å": 4.07, "kinetic_energy_along_the_normal_eV": 0.84, "binding_that_remains_eV": 0.05, "spare_eV": 0.78, "gained_by_changes_of_spin_state_eV": 0.02, "drift_of_the_total_energy_%_of_the_kick": 0.6}, {"kick_eV": 10.4, "outcome": "MoH₄ leaves", "after_fs": 118, "steps_calculated": 82, "highest_rise_of_the_group's_centre_Å": 3.98, "kinetic_energy_along_the_normal_eV": 4.37, "binding_that_remains_eV": 0.06, "spare_eV": 4.28, "gained_by_changes_of_spin_state_eV": 0.01, "drift_of_the_total_energy_%_of_the_kick": 0.5}], "the_slowest_flight_that_left": {"about": "In r²SCAN, after the kick of 6.639 eV. The rise, the kinetic energy and the pull are along the normal, for the centre of mass of the kicked atoms with any ligands that hung on them, less any that have broken away. Their moment is that within the PAW spheres, which hold only part of it.", "columns": ["fs", "rise_Å", "kinetic_energy_eV", "the_cell's_potential_energy_eV", "pull_back_eV_per_Å", "moment_μB"], "rows": [[16.19, 0.57, 5.59, 0.95, 2.55, 1.11], [31.59, 1.05, 4.3, 2.15, 2.89, 1.66], [49.19, 1.51, 2.86, 3.41, 2.98, 1.87], [73.39, 2.02, 1.72, 4.45, 1.84, 2.04], [104.42, 2.5, 0.95, 4.96, 1.22, 1.91], [145.54, 3.01, 0.64, 5.57, 1.09, 1.93], [193.99, 3.51, 0.53, 5.28, -0.18, 1.88]], "hardest_pull_eV_per_Å": 3.21, "at_a_rise_of_Å": 1.35, "as_MoH₄_comes_clear": {"angle_from_the_normal_deg": 20, "kinetic_energy_of_its_sideways_motion_eV": 0.06, "kinetic_energy_of_its_rotation_and_vibration_eV": 0.1, "kinetic_energy_of_the_slab_eV": 0.69, "largest_move_of_an_atom_of_the_slab_Å": 1.47}}, "tests_of_the_method": {"The frozen removal energy in r²SCAN on a shifted 4×4 mesh": {"eV": 7.19, "difference_eV": -0.03, "difference_%": -0.4}, "The whole search in PBEsol, on the slab relaxed in it at the same lattice": {"eV": 6.81, "difference_eV": 0.34, "difference_%": 5.3, "between_eV": [6.628, 6.993], "what_leaves_instead": "MoH₆", "note": "The kicks that were tried don't resolve this difference."}, "The whole search in RPBE, on the slab relaxed in it at the same lattice": {"eV": 5.56, "difference_eV": -0.91, "difference_%": -14.0, "between_eV": [5.412, 5.71]}}, "structure": {"about": "In Å, with atoms counted from 0.", "cell": [[10.428, 0.0, 0.0], [-3.792, 8.044, 0.0], [0.0, 0.0, 25.9]], "symbols": ["Mo", "Mo", "Mo", "Mo", "Mo", "Mo", "Mo", "Mo", "Mo", "Mo", "Mo", "Mo", "Mo", "Mo", "Mo", "Mo", "Mo", "Mo", "Mo", "Mo", "Mo", "Mo", "Mo", "Mo", "Mo", "Mo", "Mo", "Mo", "Mo", "Mo", "Mo", "Mo", "Mo", "Mo", "Mo", "Mo", "Mo", "Mo", "Mo", "Mo", "H", "H", "H", "H", "H", "H", "H", "Mo", "Mo", "Mo", "Mo", "Mo", "Mo", "Mo", "Mo", "Mo", "Mo", "Mo", "Mo", "Mo", "Mo", "Mo", "H", "H", "H", "H", "H", "H", "H", "H", "H", "H", "Mo", "H", "H", "H", "H", "Mo", "Mo", "Mo", "Mo", "H", "H", "H"], "positions": [[-0.474, 4.692, 2.0], [0.0, 7.373, 2.0], [1.422, 0.67, 2.0], [1.896, 3.352, 2.0], [2.37, 6.033, 2.0], [4.266, 2.011, 2.0], [4.74, 4.692, 2.0], [5.214, 7.373, 2.0], [6.636, 0.67, 2.0], [7.11, 3.352, 2.0], [-2.844, 6.033, 2.0], [-0.948, 2.011, 2.0], [0.948, 5.362, 4.223], [5.214, 0.0, 4.223], [2.844, 1.341, 4.223], [3.318, 4.022, 4.223], [3.792, 6.703, 4.223], [5.688, 2.681, 4.223], [6.162, 5.362, 4.223], [0.0, 0.0, 4.223], [8.058, 1.341, 4.223], [-1.896, 4.022, 4.223], [-1.422, 6.703, 4.223], [0.474, 2.681, 4.223], [2.38, 6.031, 6.431], [6.612, 0.653, 6.474], [4.262, 2.02, 6.452], [4.746, 4.688, 6.444], [5.221, 7.389, 6.451], [7.117, 3.357, 6.46], [3.802, 6.677, 8.669], [8.076, 1.361, 8.689], [5.638, 2.654, 8.666], [6.174, 5.395, 8.682], [-0.014, -0.001, 8.703], [-1.914, 3.998, 8.689], [5.203, 7.353, 10.867], [-2.987, 5.948, 10.968], [1.432, 0.662, 11.049], [-0.401, 4.823, 10.878], [0.247, 1.401, 12.262], [4.621, 8.83, 11.891], [5.689, 5.812, 11.915], [-3.016, 4.68, 12.348], [-3.594, 7.478, 11.916], [5.9, 4.006, 9.939], [0.167, 3.312, 11.796], [9.468, 2.007, 6.437], [13.749, -3.348, 6.432], [11.389, -2.004, 6.476], [11.844, 0.679, 6.43], [12.321, 3.342, 6.439], [14.214, -0.672, 6.446], [10.903, 2.681, 8.661], [15.159, -2.691, 8.616], [12.786, -1.323, 8.65], [13.249, 1.323, 8.656], [7.109, -4.01, 8.683], [5.244, 0.002, 8.663], [12.27, 3.298, 10.721], [4.276, 1.963, 11.033], [6.787, 0.758, 10.761], [7.131, -2.786, 12.319], [11.699, 4.853, 11.786], [14.932, -1.504, 10.041], [12.975, 1.971, 11.891], [4.287, 0.816, 12.512], [4.323, 3.299, 12.331], [13.631, 0.442, 10.308], [5.245, -1.159, 12.374], [7.276, -0.754, 11.829], [13.639, -2.63, 12.661], [13.807, -0.877, 12.27], [12.394, 0.167, 12.751], [14.371, -0.746, 13.858], [5.008, 0.258, 10.59], [12.96, -1.522, 10.589], [-0.921, 2.05, 10.953], [7.333, 3.394, 10.998], [6.166, -1.975, 10.95], [8.258, -3.428, 11.0], [12.921, -1.334, 13.596], [9.83, -5.881, 11.868], [8.493, 2.824, 12.32]], "held_atoms": [0, 1, 2, 3, 4, 5, 6, 7, 8, 9, 10, 11, 12, 13, 14, 15, 16, 17, 18, 19, 20, 21, 22, 23], "kicked_atoms": [72, 74, 81], "direction_of_the_kick": [0, 0, 1], "moves_of_over_0.2_Å_by_the_end_of_the_trial_at_6.639_eV": {"Mo 38": [-0.2, -0.06, -0.19], "Mo 39": [0.0, -0.21, -0.05], "H 40": [-0.07, -0.26, 0.06], "H 41": [-0.11, -0.22, 0.12], "H 43": [0.45, 0.05, -0.03], "H 44": [0.84, -0.15, 0.33], "Mo 59": [0.03, -0.01, 0.23], "H 62": [0.18, 0.17, 0.18], "H 63": [-0.1, 0.11, 0.21], "H 64": [-0.07, -0.25, 0.23], "H 65": [0.02, -0.27, -0.02], "H 66": [0.15, 0.5, 0.22], "H 68": [-0.11, -0.24, -0.18], "H 69": [0.4, -0.23, 0.51], "H 70": [-1.21, -0.02, 0.84], "H 71": [-0.28, 1.53, 5.05], "Mo 72": [0.16, 0.45, 4.01], "H 73": [0.85, -1.15, 2.21], "H 74": [-0.1, 1.99, 2.59], "H 75": [-0.15, 0.06, 0.25], "H 76": [0.08, -0.14, 0.18], "Mo 77": [-0.02, -0.17, 0.11], "Mo 79": [0.05, -0.05, 0.19], "H 81": [-0.41, 1.7, 2.44], "H 83": [-0.12, -0.2, 0.09]}}, "run_times": ["r²SCAN relaxation in VASP (84 atoms): 966 s on 32 vCPUs (AMD EPYC).", "single point in VASP (r²SCAN), 8 runs (79 to 84 atoms): 229 to 1,542 s each on 32 vCPUs (AMD EPYC, Intel Xeon).", "single points of a free atom or molecule in VASP, in several spin states (r²SCAN), 5 runs (3 to 5 atoms): 224 to 716 s each on 16 vCPUs (AMD EPYC, Intel Xeon).", "a leg of a r²SCAN trajectory in VASP, 20 runs (84 atoms): 872 to 9,115 s each on 32 vCPUs (AMD EPYC, Intel Xeon).", "PBEsol relaxation in VASP (84 atoms): 974 s on 32 vCPUs (AMD EPYC).", "a leg of a PBEsol trajectory in VASP, 5 runs (84 atoms): 4,572 to 9,026 s each on 32 vCPUs (AMD EPYC).", "single point in VASP (PBEsol), 3 runs (77 atoms): 334 to 367 s each on 32 vCPUs (AMD EPYC, Intel Xeon).", "single points of a free atom or molecule in VASP, in several spin states (PBEsol), 3 runs (7 atoms): 44 to 74 s each on 16 vCPUs (AMD EPYC, Intel Xeon).", "RPBE relaxation in VASP (84 atoms): 900 s on 32 vCPUs (Intel Xeon).", "a leg of a RPBE trajectory in VASP, 6 runs (84 atoms): 2,617 to 9,154 s each on 32 vCPUs (AMD EPYC, Intel Xeon).", "single point in VASP (RPBE), 2 runs (79 atoms): 454 to 702 s each on 32 vCPUs (AMD EPYC, Intel Xeon).", "single points of a free atom or molecule in VASP, in several spin states (RPBE), 2 runs (5 atoms): 119 to 210 s each on 16 vCPUs (Intel Xeon).", "single points in VASP (r²SCAN, r²SCAN+rVV10, PBEsol, RPBE), 2 runs (81 to 84 atoms): 358 to 415 s each on 32 vCPUs (AMD EPYC).", "single points of a free atom or molecule in VASP, in several spin states (r²SCAN, r²SCAN+rVV10, PBEsol, RPBE) (3 atoms): 272 s on 16 vCPUs (AMD EPYC).", "r²SCAN single point in VASP, with Bader's charges by critic2 (84 atoms): 365 s on 32 vCPUs (AMD EPYC)."]}